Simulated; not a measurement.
{"formula": "Pd6Pt2Au3", "space_group": "P-1", "property": "Mössbauer parameters", "of": {"nucleus": "197Au"}, "method": {"name": "r²SCAN", "program": "dft", "known_error": "Those of linear gold(I) were 11 to 38% too small, and those of square-planar gold(III) up to 1.9 mm/s off, most of all where the measured one is near zero. These runs use the DFT code's usual PAW data, as the ground state did."}, "notes": ["The hyperfine field rests on the calculated magnetic order, leaves out its orbital and dipolar parts, which can be as large, and isn't given as a value. It has hardly been tested at this nucleus, and may be several times off.", "Spin–orbit coupling is left out, which can move the gradients at and beside Pt and Au. In our tests it moved some heavy elements' by next to nothing, and Bi's in Bi₂Se₃ by over half.", "The gradients are those of the magnetic state, whose order, uneven filling of the orbitals or slight distortion can give a site a gradient or an asymmetry that the structure's symmetry forbids.", "Where the asymmetry is near 1, the signs and Vzz's axis say little.", "The remaining notes are on the crystal's structure and ground state.", "The magnetic orders were compared without spin–orbit coupling, which is strong on Pt, and can change which is lowest."], "caution": "The crystal's structure or ground state is in some doubt; see the notes after the results.", "values": {"sites": {"Au1": {"isomer_shift_mm_per_s": null, "quadrupole_splitting_mm_per_s": -0.32, "Vzz_1e21_V_per_m2": -2.92, "asymmetry": 0.42, "Vzz_axis": "at 42° to its shortest bond (to Pd)", "contact_hyperfine_field_T": null}, "Au2": {"isomer_shift_mm_per_s": null, "quadrupole_splitting_mm_per_s": 0.23, "Vzz_1e21_V_per_m2": 1.98, "asymmetry": 0.86, "Vzz_axis": "at 49° to its shortest bond (to Pd)", "contact_hyperfine_field_T": null}}}, "structure": {"cell": {"a": 4.86, "b": 4.874, "c": 7.424, "alpha": 90.32, "beta": 96.28, "gamma": 99.4}, "sites": [["Pd", "2i", 0.0909, 0.1837, 0.3699], ["Pd", "2i", 0.2737, 0.5444, 0.0906], ["Pd", "2i", 0.3617, 0.7211, 0.4501], ["Pt", "2i", 0.1772, 0.3639, 0.7248], ["Au", "1a", 0, 0, 0], ["Au", "2i", 0.4528, 0.9067, 0.8114]], "relaxed_in": "r²SCAN", "starting_structure": "a calculated one from the Alexandria database"}, "ground_state": {"method": "r²SCAN", "program": "dft", "energy_above_hull_meV_per_atom": 46, "magnetic_order": "ferromagnetic"}, "notes_on_the_results": {"notes": ["The parameters are for atoms at rest. Velocities are for the γ ray of 77.3 keV. The splitting has the sign of eQVzz, for the ground level's tabulated quadrupole moment Q of +547 mb (Stone, IAEA, INDC(NDS)-0833, 2021). A site's number counts its element's sites in the structure's order.", "At Au1 the isomer shift comes out as +0.12 mm/s.", "At Au1 the calculation gives a contact hyperfine field of −15.4 T, counted as positive along the crystal's net spin moment.", "At Au2 the isomer shift comes out as +0.28 mm/s.", "At Au2 the calculation gives a contact hyperfine field of −17.3 T, counted as positive along the crystal's net spin moment.", "By Löwdin's projections in the DFT code, Au1's d orbitals hold 9.72 electrons, and dxy + dx²−y² − (dxz + dyz)/2 − dz² is +0.02, with z along the axis of Vzz; Au2's d orbitals hold 9.72 electrons, and dxy + dx²−y² − (dxz + dyz)/2 − dz² is −0.02, with z along the axis of Vzz. These counts move charge from anions to cations, so they compare only between sites with like neighbours, and to about 0.03 electron. A positive imbalance makes Vzz more positive, but uneven p orbitals, which aren't counted, often outweigh it.", "The isomer shift is against a source in Pt, from the density at the nucleus by a straight line that is fitted to the measured shifts of 12 sites. It misses those by nearly a fifth of their range, so the shift isn't given as a value.", "The remaining notes are on the crystal's structure and ground state.", "DFT often gives a metal weak moments that the real one lacks, so this one's may not be real.", "Spin–orbit coupling takes the ground state's density of states at the Fermi level from 1.00 to 1.29 per eV per atom. So large a change may come from a sharp peak, and is then unreliable.", "Spin–orbit coupling takes the ground state's largest spin moment from 0.39 to 0.13 μB."]}, "run_times": {"this_property": ["r²SCAN single point with electric field gradients (11 atoms, 1,144 k-points, spin-polarised): 5.1 min on 16 vCPUs (Intel Xeon).", "r²SCAN single point with electric field gradients on a coarser k-mesh as a check (11 atoms, 540 k-points, spin-polarised): 83 s on 16 vCPUs (Intel Xeon).", "r²SCAN single point (11 atoms, 560 k-points, spin-polarised): 3.2 min on 16 vCPUs (Intel Xeon).", "Together these used 2.6 vCPU-hours."]}}